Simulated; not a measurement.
{"material": "amorphous Si₅₁Al₄₉ oxynitride with 51% N", "family": "silicate glasses and oxynitrides", "design": {"base": "Al", "second": "Si", "second_percent": 51, "third": null, "third_percent": 0, "fourth": null, "fourth_percent": 0, "nitrogen": 51}, "nominal_atomic_percent": {"Al": 20.43, "N": 29.74, "O": 28.57, "Si": 21.26}, "method": "One cell of this glass, which learned potentials quenched from the melt and DFT then relaxed. One cell's values scatter about the glass's. Springs kept the hot anions from pairing. So fast a quench leaves more disorder than a real glass has, and the composition may really crystallise or unmix. VASP then calculated the cells in r²SCAN+rVV10 at one k-point, without spin. A cell counts as relaxed if no force is over 0.15 eV/Å. A learned potential proposes how the ions follow a strain or a field, and directions in which it slides are pinned. That can leave one cell's modulus a fifth too high. The moduli are Voigt's averages, an upper bound. Neighbours are counted within 1.32 times the cation's usual distance to its three nearest anions, and their means are over the cations. The mean bond length averages each kind of bond's median. The formation energy is from the elements' crystals and molecules, whose runs had their own cutoff and k-meshes, with no correction. The electrons' responses are plain r²SCAN's. The spectrum is of independent electrons on a finer mesh, with the empty bands raised by HSE06's shift. Tauc's line is fitted where α is 30,000 to 200,000 per cm, and no gap is given where it ends well below the cells' lowest transitions. The index is at 633 nm, from ε∞ in a finite field, with that spectrum's dispersion.", "check_against_measurements": {"summary": "Against measurements on dense films and bulk glasses of oxides and oxynitrides, this method's mean error, and its root-mean-square error in a change, were: density 1% low and 5% (45 cases); Young's modulus 18% low and 21% (29 cases); index 1% high and 3% (34 cases); dielectric constant κ 3% low and 37% (76 cases); Tauc gap 13% low and 23% (31 cases, and 1 with no value). Over amorphous materials of all sorts, they were 1% high and 2% for 50 bond lengths, and 1% high and 13% for 53 coordination numbers. No formation energy or thermal conductivity was compared.", "properties": {"density": {"bar": "met", "least_change_taken_as_resolved": "12%"}, "Young's modulus": {"bar": "missed, with an error in a change of 21% (23% among films), against a bar of 11% and 64% for predicting no change", "least_change_taken_as_resolved": "26%"}, "refractive index": {"bar": "missed, with an error in a change of 4.1% among films, against a bar of 3.5% and 19% for predicting no change", "least_change_taken_as_resolved": "7%"}, "dielectric constant κ": {"bar": "missed, with an error in a change of 37% (45% among films), against a bar of 15% and 90% for predicting no change", "least_change_taken_as_resolved": "45%"}, "Tauc gap": {"bar": "missed, with an error in a change of 23%, against a bar of 9% and 39% for predicting no change", "least_change_taken_as_resolved": "26%"}, "mean bond length": {"bar": "missed, with an error in a change of 2.7% among films, against a bar of 2% and 22% for predicting no change", "least_change_taken_as_resolved": "4%"}, "mean coordination number": {"bar": "missed, with an error in a change of 13% (15% among films), against a bar of 10% and 69% for predicting no change", "least_change_taken_as_resolved": "17%"}}}, "atoms_in_the_cell": {"Al": 21, "N": 31, "O": 29, "Si": 22}, "density_g_per_cm3": 2.96, "youngs_modulus_gpa": 192.035, "mean_coordination": 4.116, "mean_bond_length_angstrom": 1.777, "formation_energy_ev_per_atom": -2.039, "bulk_modulus_gpa": 140.422, "shear_modulus_gpa": 75.481, "failures": [], "structure_from_the_learned_potential": {"cubic_cell_side_angstrom": 10.54, "positions_angstrom": {"Al": [[5.802, 8.759, 10.018], [8.303, 8.732, 4.756], [0.304, 9.875, 6.466], [5.333, 4.713, 6.461], [8.744, 3.948, 4.454], [9.446, 3.157, 1.907], [5.734, 10.365, 4.889], [2.17, 3.983, 7.096], [0.994, 3.705, 10.225], [5.515, 7.84, 3.941], [0.844, 8.431, 1.179], [9.403, 8.143, 8.554], [3.972, 3.328, 8.844], [5.661, 2.694, 0.754], [4.456, 10.154, 7.674], [6.574, 7.843, 7.09], [2.184, 8.764, 8.593], [4.23, 6.142, 8.641], [1.003, 6.275, 8.418], [3.501, 7.984, 0.755], [6.053, 6.07, 0.92]], "N": [[5.048, 7.118, 10.298], [9.054, 2.982, 8.387], [3.731, 7.611, 4.401], [4.453, 9.739, 0.529], [7.351, 3.564, 3.258], [4.428, 2.076, 10.076], [6.295, 6.417, 2.922], [8.534, 4.871, 6.043], [8.329, 7.394, 7.306], [8.63, 1.515, 2.1], [0.44, 6.311, 6.675], [3.845, 4.614, 7.493], [5.825, 1.38, 2.029], [3.268, 6.332, 1.777], [1.39, 8.867, 5.339], [9.226, 0.893, 10.044], [6.494, 3.284, 7.135], [1.001, 2.059, 9.517], [2.19, 3.719, 1.195], [0.458, 0.878, 7.407], [5.171, 4.352, 1.667], [10.227, 6.875, 9.586], [2.983, 0.029, 8.9], [7.196, 0.874, 4.398], [7.936, 6.433, 0.884], [9.645, 2.292, 4.892], [10.412, 4.04, 3.282], [6.998, 9.787, 0.485], [6.509, 8.626, 5.364], [9.724, 4.287, 0.323], [1.251, 6.459, 3.918]], "O": [[0.302, 1.95, 1.432], [7.838, 4.996, 8.814], [3.959, 10.252, 4.906], [9.384, 10.06, 5.364], [2.645, 0.933, 1.227], [5.629, 9.381, 2.985], [2.637, 7.009, 8.479], [3.834, 4.797, 9.997], [10.322, 9.76, 1.376], [1.407, 3.642, 5.61], [9.586, 7.462, 5.097], [8.093, 1.062, 6.844], [8.269, 9.385, 8.829], [7.213, 3.248, 0.139], [0.466, 8.839, 7.962], [0.064, 6.581, 1.57], [5.595, 6.365, 7.305], [5.465, 0.702, 6.695], [8.943, 5.898, 3.36], [5.66, 8.976, 8.261], [5.256, 4.656, 4.698], [1.318, 4.557, 8.669], [1.757, 2.089, 3.519], [3.331, 8.985, 6.982], [1.998, 8.468, 10.385], [6.723, 1.03, 8.937], [8.247, 8.381, 3.037], [2.867, 2.366, 7.656], [2.212, 8.472, 2.306]], "Si": [[0.644, 2.907, 4.423], [0.024, 5.719, 3.037], [1.882, 2.187, 1.891], [5.974, 4.658, 3.256], [7.914, 6.907, 2.53], [8.023, 4.032, 7.439], [0.732, 7.31, 5.314], [9.253, 6.369, 6.415], [3.623, 0.62, 10.48], [10.071, 1.634, 8.72], [3.105, 8.95, 5.313], [1.86, 1.266, 8.321], [3.533, 4.784, 1.122], [7.777, 0.048, 9.753], [8.408, 3.779, 9.782], [8.63, 1.029, 5.31], [9.726, 0.683, 1.131], [9.504, 6.076, 0.3], [5.777, 10.261, 1.607], [6.667, 1.603, 7.407], [7.204, 1.79, 2.955], [2.67, 7.115, 3.162]]}}, "structure_relaxed_by_dft": {"cubic_cell_side_angstrom": 10.532, "positions_angstrom": {"Al": [[5.8, 8.754, 10.013], [8.298, 8.714, 4.766], [0.301, 9.866, 6.456], [5.317, 4.704, 6.458], [8.746, 3.956, 4.438], [9.437, 3.148, 1.908], [5.725, 10.354, 4.869], [2.163, 3.982, 7.091], [0.993, 3.699, 10.223], [5.51, 7.833, 3.939], [0.844, 8.42, 1.165], [9.403, 8.14, 8.543], [3.96, 3.331, 8.838], [5.655, 2.696, 0.752], [4.454, 10.146, 7.67], [6.568, 7.83, 7.089], [2.186, 8.763, 8.582], [4.231, 6.134, 8.634], [1.016, 6.268, 8.415], [3.498, 7.979, 0.757], [6.055, 6.068, 0.915]], "N": [[5.045, 7.111, 10.288], [9.053, 2.989, 8.377], [3.729, 7.603, 4.399], [4.449, 9.728, 0.528], [7.352, 3.564, 3.245], [4.422, 2.073, 10.068], [6.29, 6.409, 2.919], [8.524, 4.866, 6.03], [8.324, 7.387, 7.296], [8.622, 1.51, 2.105], [0.445, 6.298, 6.672], [3.83, 4.619, 7.486], [5.812, 1.386, 2.034], [3.262, 6.329, 1.765], [1.381, 8.867, 5.312], [9.215, 0.912, 10.04], [6.484, 3.281, 7.123], [1.001, 2.056, 9.51], [2.187, 3.716, 1.199], [0.463, 0.88, 7.392], [5.168, 4.346, 1.674], [10.225, 6.868, 9.578], [2.983, 0.029, 8.893], [7.183, 0.879, 4.403], [7.931, 6.442, 0.883], [9.633, 2.286, 4.883], [10.406, 4.033, 3.281], [6.993, 9.783, 0.495], [6.503, 8.615, 5.363], [9.713, 4.287, 0.327], [1.253, 6.447, 3.913]], "O": [[0.302, 1.951, 1.43], [7.822, 4.995, 8.805], [3.951, 10.255, 4.888], [9.363, 10.046, 5.37], [2.647, 0.924, 1.235], [5.632, 9.38, 2.991], [2.643, 7.01, 8.472], [3.856, 4.789, 9.994], [10.315, 9.747, 1.377], [1.399, 3.641, 5.609], [9.583, 7.45, 5.09], [8.085, 1.067, 6.848], [8.274, 9.375, 8.839], [7.201, 3.256, 0.139], [0.472, 8.831, 7.951], [0.059, 6.587, 1.572], [5.593, 6.353, 7.3], [5.453, 0.703, 6.693], [8.929, 5.882, 3.353], [5.655, 8.967, 8.255], [5.251, 4.648, 4.695], [1.328, 4.552, 8.675], [1.759, 2.079, 3.521], [3.314, 8.993, 6.97], [2.003, 8.469, 10.371], [6.718, 1.023, 8.934], [8.239, 8.377, 3.045], [2.865, 2.367, 7.648], [2.206, 8.463, 2.299]], "Si": [[0.641, 2.894, 4.425], [0.025, 5.715, 3.037], [1.88, 2.178, 1.891], [5.972, 4.652, 3.254], [7.907, 6.906, 2.53], [8.01, 4.028, 7.427], [0.74, 7.302, 5.309], [9.252, 6.358, 6.409], [3.621, 0.619, 10.472], [10.066, 1.633, 8.707], [3.096, 8.948, 5.298], [1.862, 1.266, 8.315], [3.535, 4.777, 1.124], [7.775, 0.047, 9.756], [8.403, 3.776, 9.772], [8.619, 1.029, 5.312], [9.714, 0.679, 1.133], [9.494, 6.077, 0.299], [5.77, 10.26, 1.609], [6.654, 1.604, 7.406], [7.196, 1.789, 2.958], [2.669, 7.109, 3.156]]}}, "run_times": ["melt and quench on the learned potential PET-MAD-S 1.6 (with VASP's single points, to correct its pressure), 6 runs (96 to 103 atoms): 2,871 to 7,019 s each on 4 vCPUs (AMD EPYC, Intel Xeon).", "r²SCAN+rVV10 relaxation in VASP, 6 runs (96 to 103 atoms): 281 to 819 s each on 16 vCPUs (AMD EPYC, Intel Xeon).", "r²SCAN response to a field in VASP, 4 runs (96 to 103 atoms): 570 to 1,019 s each on 16 vCPUs (AMD EPYC, Intel Xeon).", "r²SCAN+rVV10 force constants in VASP, 4 runs (96 to 103 atoms): 394 to 610 s each on 16 vCPUs (AMD EPYC).", "r²SCAN+rVV10 elastic constants in VASP, 6 runs (96 to 103 atoms): 506 to 868 s each on 16 vCPUs (AMD EPYC, Intel Xeon).", "HSE06 levels in VASP, 4 runs (96 to 103 atoms): 110 to 136 s each on 16 vCPUs (AMD EPYC).", "r²SCAN optical spectrum in VASP, 4 runs (96 to 103 atoms): 347 to 608 s each on 16 vCPUs (AMD EPYC)."]}